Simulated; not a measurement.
{"material": "amorphous P₀.₅Sc₀.₅O₁.₇₁N₀.₁₉ on 4H-SiC", "family": "amorphous insulators on GaN and silicon carbide", "design": {"channel": "4H-SiC", "host": "P", "guest": "Sc", "share": 0.5, "nitrogen": 0.1}, "what": "one cell of amorphous P₀.₅Sc₀.₅O₁.₇₁N₀.₁₉", "formula": "Sc19N8O64P19", "method": "Quenched from the melt with the learned potential PET-MAD, which also gave the vibrations, and relaxed with its cell in r²SCAN (our DFT code). The gap with vibrations is from one snapshot, so its difference from the gap at rest is noisy. A gap is at Γ. It passes over one filled level for every 20 anions, and up to as many empty ones that are spread over fewer than ten atoms. The optical permittivity is from r²SCAN in VASP.", "check_against_measurements": {"summary": "Barriers for holes were compared with 18 photoemission values from three groups, mostly of simple oxides on GaN. A change of insulator within one group's values was 0.63 eV off, against 1.03 eV for predicting no change, but among the metal oxides alone it was hardly better than predicting no change. Barriers for electrons failed the same check (1.6 eV off, no better than no change), and oxynitrides, the interface's own dipole and the other properties are unchecked.", "properties": {"barrier for holes": {"bar": "missed, with an error in a change of 0.63 eV, where 0.5 was allowed and predicting no change gives 1.03", "least_change_taken_as_resolved": "0.65 eV"}}, "failed": {"barrier for electrons": "an error in a change of 1.63 eV, against a bar of 0.50 and 1.60 for predicting no change"}}, "known_limit": "Against 12 measured cases on GaN and SiC, ten of this method's conduction edges were within about 0.8 eV, as often high as low. MgO's was about 3 eV too low, and that of an oxide of Al and Ti 1.5 eV too high. So a change in the barrier for electrons between insulators was no better than predicting none.", "caveats": ["By our own rule, a cell is partly crystallised if its cations' strongest Bragg peak is over half a perfect crystal's. Glassy ones have 0.15 to 0.4 of it, and some lie between.", "The hybrid's gaps of these glasses can miss those of real films by about 2 eV either way. Silica's is 9.9 eV against a measured 8.9 (Afanas'ev and Stesmans, 2000), and MgO's barriers on GaN are 2.3 eV for holes and 0.1 for electrons, against a measured 1.2 and 2.8 (Supardan and colleagues, 2019)."], "quench_ps": 13.8, "partly_crystallised": false, "density_g_cm3": 2.723, "optical_permittivity_zz": 2.909, "gap_ev": {"r2scan": 4.664, "hse06": 5.836, "dielectric_dependent_pbe0": 7.413, "dielectric_dependent_pbe0_with_vibrations": 7.328}, "cations": {"P": {"anions_around": 4.0, "median_bond_angstrom": 1.544}, "Sc": {"anions_around": 5.895, "median_bond_angstrom": 2.133}}, "largest_force_left_ev_angstrom": 0.261, "structure_from_learned_potential": {"lattice_angstrom": [[11.912, 0.0, 0.0], [0.0, 11.912, 0.0], [0.0, 0.0, 11.912]], "sites_fractional": [["O", 0.8813, 0.6971, 0.1798], ["P", 0.979, 0.6797, 0.2579], ["O", 0.0271, 0.943, 0.623], ["N", 0.0371, 0.8029, 0.2883], ["P", 0.5407, 0.1745, 0.559], ["O", 0.5519, 0.5778, 0.0142], ["P", 0.3001, 0.5719, 0.4767], ["O", 0.2862, 0.2226, 0.7208], ["O", 0.2156, 0.4027, 0.6854], ["Sc", 0.3797, 0.8201, 0.5622], ["O", 0.4778, 0.3039, 0.8074], ["Sc", 0.6476, 0.8525, 0.3969], ["O", 0.9155, 0.798, 0.9097], ["Sc", 0.6702, 0.5654, 0.8883], ["O", 0.0234, 0.5091, 0.7494], ["O", 0.9833, 0.3467, 0.3939], ["O", 0.1207, 0.8304, 0.7816], ["Sc", 0.795, 0.8142, 0.0935], ["P", 0.6444, 0.9268, 0.9058], ["O", 0.7644, 0.6787, 0.9848], ["O", 0.2745, 0.5251, 0.3581], ["P", 0.653, 0.2959, 0.0587], ["P", 0.8566, 0.6761, 0.4652], ["O", 0.3603, 0.686, 0.4627], ["Sc", 0.0569, 0.472, 0.931], ["O", 0.9488, 0.9942, 0.4098], ["N", 0.7516, 0.7296, 0.4139], ["O", 0.4166, 0.116, 0.8885], ["P", 0.139, 0.9035, 0.6781], ["Sc", 0.009, 0.1085, 0.6759], ["O", 0.3999, 0.6823, 0.9183], ["O", 0.6545, 0.8308, 0.8188], ["O", 0.4566, 0.7397, 0.1182], ["O", 0.539, 0.909, 0.9759], ["O", 0.1739, 0.0093, 0.9816], ["Sc", 0.359, 0.0604, 0.7398], ["O", 0.5484, 0.8448, 0.5397], ["Sc", 0.3897, 0.3741, 0.6637], ["O", 0.3845, 0.1226, 0.3044], ["Sc", 0.4992, 0.9059, 0.1412], ["O", 0.1954, 0.5546, 0.8811], ["Sc", 0.7152, 0.0505, 0.1379], ["Sc", 0.2148, 0.5315, 0.2], ["N", 0.1333, 0.9939, 0.2044], ["O", 0.758, 0.4315, 0.794], ["O", 0.3771, 0.4901, 0.5429], ["N", 0.7519, 0.9613, 0.9819], ["Sc", 0.4503, 0.196, 0.1642], ["Sc", 0.043, 0.8692, 0.4612], ["O", 0.9658, 0.0336, 0.8335], ["O", 0.9626, 0.6043, 0.9647], ["O", 0.8288, 0.1138, 0.6667], ["O", 0.1912, 0.3298, 0.8816], ["P", 0.8744, 0.6769, 0.9091], ["O", 0.0707, 0.6068, 0.208], ["O", 0.7812, 0.2342, 0.8607], ["O", 0.1919, 0.5905, 0.5449], ["O", 0.0726, 0.2467, 0.7405], ["O", 0.7435, 0.2145, 0.0947], ["O", 0.1707, 0.4372, 0.0744], ["N", 0.6576, 0.227, 0.5833], ["O", 0.3323, 0.9553, 0.1136], ["O", 0.5488, 0.075, 0.1463], ["P", 0.434, 0.0348, 0.3847], ["O", 0.6721, 0.8794, 0.189], ["O", 0.8101, 0.0671, 0.2718], ["P", 0.446, 0.6423, 0.0397], ["Sc", 0.2946, 0.4438, 0.9615], ["P", 0.9516, 0.2673, 0.4817], ["N", 0.8387, 0.1751, 0.4557], ["O", 0.3523, 0.6797, 0.7113], ["O", 0.5691, 0.3209, 0.1526], ["O", 0.7409, 0.9841, 0.4532], ["O", 0.0412, 0.1865, 0.5275], ["O", 0.3546, 0.5615, 0.086], ["P", 0.7955, 0.3557, 0.8944], ["Sc", 0.5746, 0.9177, 0.6862], ["P", 0.8347, 0.05, 0.3954], ["Sc", 0.1713, 0.572, 0.715], ["O", 0.5365, 0.1049, 0.4429], ["O", 0.1969, 0.8435, 0.5791], ["O", 0.9447, 0.7575, 0.519], ["O", 0.5521, 0.6255, 0.7801], ["N", 0.7029, 0.3982, 0.9876], ["O", 0.9398, 0.6201, 0.3671], ["O", 0.4925, 0.9378, 0.3212], ["O", 0.1931, 0.0165, 0.7122], ["O", 0.6367, 0.0281, 0.8186], ["P", 0.7867, 0.2089, 0.5824], ["P", 0.1865, 0.2968, 0.7578], ["P", 0.2076, 0.9602, 0.0951], ["Sc", 0.8043, 0.0752, 0.8442], ["O", 0.945, 0.9093, 0.1148], ["O", 0.9157, 0.3755, 0.9284], ["O", 0.5797, 0.217, 0.9713], ["O", 0.5066, 0.0858, 0.6471], ["N", 0.8726, 0.316, 0.5923], ["O", 0.4508, 0.2639, 0.5518], ["P", 0.4257, 0.623, 0.7977], ["P", 0.0525, 0.8885, 0.1844], ["O", 0.4122, 0.9047, 0.7119], ["O", 0.3926, 0.4978, 0.8089], ["P", 0.4619, 0.233, 0.9105], ["O", 0.1386, 0.8346, 0.0842], ["Sc", 0.0408, 0.9137, 0.9156], ["Sc", 0.879, 0.4855, 0.6772], ["O", 0.3576, 0.9857, 0.4732], ["O", 0.8441, 0.5775, 0.5468], ["O", 0.8257, 0.6297, 0.7999], ["O", 0.3907, 0.2872, 0.0067]]}, "structure_after_r2scan": {"lattice_angstrom": [[12.484, -0.065, -0.028], [-0.065, 11.34, 0.227], [-0.028, 0.227, 11.114]], "sites_fractional": [["O", 0.8578, 0.6589, 0.1728], ["P", 0.9543, 0.6265, 0.2449], ["O", 0.0451, 0.9337, 0.6087], ["N", 0.0334, 0.7381, 0.2756], ["P", 0.5653, 0.1889, 0.5572], ["O", 0.568, 0.6154, 0.036], ["P", 0.2801, 0.5812, 0.4613], ["O", 0.2902, 0.2372, 0.7145], ["O", 0.2169, 0.4264, 0.6889], ["Sc", 0.3857, 0.8193, 0.5492], ["O", 0.4915, 0.3177, 0.802], ["Sc", 0.6512, 0.8487, 0.4021], ["O", 0.8892, 0.8365, 0.8379], ["Sc", 0.667, 0.6057, 0.8986], ["O", 0.0221, 0.5281, 0.7549], ["O", 0.0094, 0.3275, 0.3408], ["O", 0.1361, 0.8035, 0.7671], ["Sc", 0.7898, 0.8203, 0.1615], ["P", 0.6525, 0.9229, 0.929], ["O", 0.7783, 0.7121, 0.9873], ["O", 0.2352, 0.5213, 0.3483], ["P", 0.651, 0.3166, 0.0642], ["P", 0.8551, 0.6749, 0.4537], ["O", 0.3422, 0.6968, 0.4299], ["Sc", 0.0497, 0.5053, 0.9687], ["O", 0.9447, 0.9642, 0.3958], ["N", 0.7798, 0.7521, 0.3697], ["O", 0.4318, 0.1141, 0.8738], ["P", 0.1544, 0.8981, 0.6656], ["Sc", 0.024, 0.1041, 0.6737], ["O", 0.4096, 0.6937, 0.9183], ["O", 0.6277, 0.809, 0.8592], ["O", 0.4364, 0.748, 0.1329], ["O", 0.5544, 0.952, 0.0042], ["O", 0.1506, 0.011, 0.995], ["Sc", 0.3655, 0.0703, 0.7106], ["O", 0.5511, 0.8311, 0.5451], ["Sc", 0.3883, 0.3871, 0.6637], ["O", 0.3661, 0.1657, 0.3229], ["Sc", 0.4722, 0.9181, 0.165], ["O", 0.1867, 0.5665, 0.9056], ["Sc", 0.6766, 0.0587, 0.1364], ["Sc", 0.1285, 0.4284, 0.2606], ["N", 0.127, 0.9418, 0.2299], ["O", 0.7993, 0.3868, 0.772], ["O", 0.36, 0.4961, 0.5237], ["N", 0.7552, 0.9504, 0.0106], ["Sc", 0.4496, 0.2389, 0.1801], ["Sc", 0.0585, 0.8518, 0.4383], ["O", 0.9856, 0.0319, 0.836], ["O", 0.9782, 0.6753, 0.9442], ["O", 0.8488, 0.125, 0.6611], ["O", 0.1902, 0.3223, 0.8909], ["P", 0.8679, 0.7117, 0.8916], ["O", 0.0187, 0.5357, 0.1791], ["O", 0.8151, 0.215, 0.9142], ["O", 0.1844, 0.6112, 0.5408], ["O", 0.0849, 0.2553, 0.719], ["O", 0.7226, 0.2316, 0.1349], ["O", 0.1674, 0.4117, 0.099], ["N", 0.6838, 0.2349, 0.5562], ["O", 0.3161, 0.9624, 0.1208], ["O", 0.5232, 0.0956, 0.178], ["P", 0.4183, 0.0709, 0.4043], ["O", 0.6338, 0.8841, 0.2234], ["O", 0.809, 0.0174, 0.2455], ["P", 0.4506, 0.6465, 0.0521], ["Sc", 0.2838, 0.4424, 0.9804], ["P", 0.9646, 0.2541, 0.4455], ["N", 0.8541, 0.1654, 0.4217], ["O", 0.3594, 0.6852, 0.6974], ["O", 0.565, 0.3645, 0.1448], ["O", 0.7461, 0.9827, 0.4587], ["O", 0.0493, 0.1729, 0.4994], ["O", 0.3829, 0.5396, 0.0864], ["P", 0.8149, 0.3503, 0.9052], ["Sc", 0.5698, 0.9103, 0.6996], ["P", 0.8393, 0.0272, 0.3791], ["Sc", 0.1624, 0.5988, 0.7266], ["O", 0.5379, 0.1221, 0.4324], ["O", 0.2139, 0.8519, 0.5566], ["O", 0.9536, 0.7381, 0.5087], ["O", 0.5448, 0.6156, 0.7718], ["N", 0.7111, 0.4089, 0.9744], ["O", 0.9191, 0.5756, 0.3716], ["O", 0.4353, 0.9491, 0.3515], ["O", 0.2001, 0.0129, 0.7138], ["O", 0.6689, 0.0102, 0.8157], ["P", 0.8062, 0.2124, 0.5578], ["P", 0.1902, 0.3083, 0.7567], ["P", 0.1982, 0.95, 0.1056], ["Sc", 0.8295, 0.0549, 0.8542], ["O", 0.9587, 0.8685, 0.0953], ["O", 0.9183, 0.4005, 0.9567], ["O", 0.5841, 0.2201, 0.9791], ["O", 0.5366, 0.0917, 0.6525], ["N", 0.8927, 0.3243, 0.5455], ["O", 0.4827, 0.2862, 0.559], ["P", 0.4254, 0.6254, 0.7971], ["P", 0.0572, 0.8364, 0.1739], ["O", 0.4165, 0.906, 0.7121], ["O", 0.3792, 0.5005, 0.8199], ["P", 0.4722, 0.2341, 0.9076], ["O", 0.1479, 0.8083, 0.0722], ["Sc", 0.0413, 0.8825, 0.9131], ["Sc", 0.891, 0.4895, 0.6699], ["O", 0.3576, 0.0477, 0.521], ["O", 0.8061, 0.5938, 0.5506], ["O", 0.819, 0.6245, 0.8026], ["O", 0.3959, 0.2838, 0.0055]]}, "run_times": ["r²SCAN and HSE06 on the channel's crystal in our DFT code (8 atoms): 8 s on 16 vCPUs (Intel Xeon).", "melt, quench and vibrations of the glass with PET-MAD, 6 runs (110 atoms): 1,606 to 2,238 s each on 4 vCPUs (AMD EPYC).", "r²SCAN relaxation of the glass in our DFT code, 6 runs (110 atoms): 210 to 949 s each on 16 vCPUs (AMD EPYC).", "levels of the glass in our DFT code, once with HSE06 and twice with dielectric-dependent PBE0, 6 runs (110 atoms): 282 to 519 s each on 16 vCPUs (AMD EPYC, Intel Xeon).", "melt and quench of the insulator on the channel with PET-MAD, 10 runs (284 atoms): 813 to 2,156 s each on 16 vCPUs (AMD EPYC, Intel Xeon).", "r²SCAN relaxation of the stack in our DFT code, 10 runs (380 atoms): 261 to 883 s each on 16 vCPUs (AMD EPYC, Intel Xeon)."]}